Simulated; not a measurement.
{"formula": "KFeRhSe3", "space_group": "P-1", "property": "orbital make-up of the electronic states", "method": {"name": "r²SCAN, with Löwdin's projections of the states", "program": "our DFT code", "known_error": "In our tests on 61 crystals, our DFT code and VASP agreed within 0.05 eV on a centre and 1 point on a share nine times in ten, but another choice of orbitals often changes a share by 10 to 60% of itself, and typically moves a centre by 0.1 eV, or by 0.3 for an early metal's d and 0.7 for a metal's p."}, "notes": ["Our DFT code projects the states on free atoms' orbitals, made orthogonal by Löwdin's method, and our own script averages over energy, so counts and shares are approximate.", "A shell's centre is the mean energy of the middle 80% of its filled states, over all its element's atoms, and its marks are the means around their 10% and 90% points. Its count includes its share of the bonds, so a formally empty shell has one too.", "Energies are from the valence-band top, and states are counted down to −12 eV, or −17 for K 3p and Se 4p. A shell may have gaps between its marks, so its centre is a mean and needn't be a level. Weight in a distant band can pull a mark far out, and the centre too.", "The shares of the highest filled and the lowest empty state are means over any states that are degenerate with them. Those within 0.3 eV can differ, since a flatter band nearby can outweigh that state.", "The rest of the states lies in shells that aren't named, such as most elements' outer s, or in no orbital, as between the atoms. Most metals' empty p shells aren't projected on, so their neighbours' counts and shares take in part of that weight.", "These states are calculated without spin–orbit coupling, which would split Se 4p.", "The remaining notes are on the crystal's structure and ground state.", "A non-collinear magnetic order, of which none was calculated, may be lower.", "r²SCAN's large moments can open a gap in a chalcogenide or pnictide of Fe, Co or Ni that is really a metal, as FeSe is, though a real gap may also be over twice as wide.", "r²SCAN can choose the wrong magnetic order, or give one to a crystal that really has none."], "caution": "The crystal's structure or ground state is in some doubt; see the notes after the results.", "values": {"filled_shells": {"K 3p": {"electrons_per_atom": 6.0, "centre_eV": -14.74, "lower_mark_eV": -14.9, "upper_mark_eV": -14.4}, "Fe 3d": {"electrons_per_atom": 6.5, "centre_eV": -3.45, "lower_mark_eV": -5.3, "upper_mark_eV": -1.0}, "Rh 4d": {"electrons_per_atom": 8.0, "centre_eV": -2.8, "lower_mark_eV": -5.0, "upper_mark_eV": -1.1}, "Se 4p": {"electrons_per_atom": 4.6, "centre_eV": -3.6, "lower_mark_eV": -5.6, "upper_mark_eV": -1.1}}, "shares_within_0.3_eV_of_the_valence_band_top_percent": {"Fe 3d": 50, "Se 4p": 32, "Rh 4d": 9, "the rest": 9}, "shares_within_0.3_eV_of_the_conduction_band_bottom_percent": {"Fe 3d": 56, "Se 4p": 21, "Rh 4d": 14, "the rest": 8}, "shares_of_the_highest_filled_state_percent": {"Fe 3d": 48, "Se 4p": 36, "Rh 4d": 7, "the rest": 9}, "shares_of_the_lowest_empty_state_percent": {"Fe 3d": 35, "Rh 4d": 28, "Se 4p": 26, "the rest": 12}}, "structure": {"cell": {"a": 3.821, "b": 8.394, "c": 9.502, "alpha": 112.98, "beta": 91.46, "gamma": 90.77}, "sites": [["K", "2i", 0.245, 0.2767, 0.2545], ["Fe", "2i", 0.2835, 0.4135, 0.9029], ["Rh", "2i", 0.2348, 0.8289, 0.3473], ["Se", "2i", 0.2207, 0.7354, 0.0507], ["Se", "2i", 0.2567, 0.9686, 0.6299], ["Se", "2i", 0.2669, 0.3702, 0.6389]], "relaxed_in": "r²SCAN", "starting_structure": "a calculated one from the Alexandria database"}, "ground_state": {"method": "r²SCAN", "program": "our DFT code", "energy_above_hull_meV_per_atom": 17, "magnetic_order": "antiferromagnetic"}, "notes_on_the_results": {"notes": ["The highest energy at which K 3p holds most of the states is −14.52 eV, with no empty range between that and the next filled states.", "The remaining notes are on the crystal's structure and ground state.", "The crystal's relaxation began in space group P2_1/m with 12 atoms in the primitive cell, and didn't keep that symmetry.", "Against the structure on which the magnetic orders were first compared, the lowest one's relaxation strains the crystal by up to 2.0% and shifts atoms by up to 0.14 Å."]}, "run_times": {"this_property": ["Our DFT code, r²SCAN single point with density of states (24 atoms, 4×4×4 k-mesh, 392-point k-mesh for the density of states, spin-polarised): 5.6 min on 16 vCPUs (Intel Xeon)."]}}